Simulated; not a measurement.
{"formula": "TlAuPuTe3", "space_group": "Cmcm", "property": "relaxed structure and formation energy", "method": {"name": "r²SCAN+rVV10", "program": "dft", "known_error": "On compounds of Pa to Cm in our tests, with or without rVV10, it missed over 50 measured formation enthalpies by 0.07 to 0.08 eV per atom and 147 volumes by 2.2% on average."}, "notes": ["A learned potential took the relaxation's first steps, and DFT finished it. No distortion of lower symmetry was looked for, except any that an order of spins or orbitals brings, so the crystal may be unstable against one.", "The hull is built from a list of measured and predicted phases of these elements, in the same method. Most of those were relaxed by a learned potential and then loosely by DFT, which in a few left the potential's cell as it was.", "In our tests the cohesive energies of 22 transition metals missed by 0.4 eV per atom on average, and a compound carries its elements' errors in proportion.", "In our tests the cohesive energies of Th to Cm missed by up to 1 eV per atom.", "Without spin–orbit coupling, which lowers free atoms of Tl, Pb, Bi and Po, the cohesive energy is too high.", "The density takes Pu's mass number as 244.", "A label such as Te1 counts that element's sites, in the structure's order.", "The formation energy is relative to hcp Tl, fcc Au, distorted δ-Pu (not its usual form, antiferromagnetic in r²SCAN+rVV10, unlike the real metal) and trigonal Te.", "Our list of phases has no other structure of this formula, so none was compared.", "A partly filled 5f shell has several states in r²SCAN, and a calculation can end in one that is up to 0.1 eV per atom above the lowest, with another gap and another ranking of the magnetic orders.", "The moments on plutonium are the spins alone, without the orbital moment, which opposes the spin and is usually as large or larger. The real moments on plutonium, and their order, may be quite different, or they may vanish. With five 5f electrons plutonium's real moment is about 1 μB at most, and with six it is zero, so a larger spin here doesn't mean a larger real moment.", "Plutonium has no stable isotope, so this crystal is radioactive.", "Without spin–orbit coupling, a narrow gap in r²SCAN+rVV10 of a compound of Sb, Te, Hg or Tl can be too wide as well as too narrow.", "r²SCAN+rVV10 can choose the wrong magnetic order, or give one to a crystal that really has none."], "structure": {"cell": {"a": 4.327, "b": 15.393, "c": 11.06}, "sites": [["Tl", "4c", 0, 0.2364, 0.25], ["Au", "4c", 0, 0.5303, 0.25], ["Pu", "4a", 0, 0, 0], ["Te", "4c", 0, 0.9148, 0.25], ["Te", "8f", 0, 0.3624, 0.5515]], "relaxed_in": "r²SCAN+rVV10", "before_relaxation": {"source": "a calculated one from the Alexandria database", "space_group": "Cmcm", "cell": {"a": 4.343, "b": 15.664, "c": 11.233}, "sites": [["Tl", "4c", 0, 0.2342, 0.25], ["Au", "4c", 0, 0.5341, 0.25], ["Pu", "4a", 0, 0, 0], ["Te", "4c", 0, 0.9202, 0.25], ["Te", "8f", 0, 0.3644, 0.5487]]}}, "values": {"formation_energy_eV_per_atom": -0.715, "energy_above_hull_meV_per_atom": 9, "cohesive_energy_eV_per_atom": 3.61, "band_gap_eV": 0.15, "gap_is_direct": false, "least_direct_gap_eV": 0.17, "density_g_per_cm3": 9.27, "volume_Å3_per_atom": 30.69, "magnetic_order": "antiferromagnetic", "kind_of_order_is_decided_in_this_method": true, "net_moment_μB_per_formula_unit": 0.0, "dimensions_of_bonding": 3, "is_polar": false, "nearest_neighbours_Å": {"Au–Te": 2.75, "Pu–Te": 3.06, "Tl–Te": 3.44}, "neighbours": {"Tl": "8 Te (4 at 3.44, 2 at 3.50 and 2 at 3.86 Å) and 2 Au at 3.84 Å", "Au": "4 Te (2 at 2.75 and 2 at 2.80 Å) and 4 Pu at 3.54 Å [AuTe₄ tetrahedron, angles 101 to 112°]", "Pu": "6 Te (2 at 3.06 and 4 at 3.08 Å) and 4 Au at 3.54 Å [PuTe₆ octahedron, angles 83 to 97°]", "Te1": "2 Au at 2.80 Å, 2 Pu at 3.06 Å and 2 Tl at 3.50 Å", "Te2": "1 Au at 2.75 Å, 2 Pu at 3.08 Å and 3 Tl (2 at 3.44 and 1 at 3.86 Å)"}, "lowest_mixture_of_other_formulas": [{"formula": "PuTe2", "space_group": "P4/nmm", "share_of_atoms": 0.5, "formation_energy_eV_per_atom": -1.239, "structure_is_from": "the Materials Project"}, {"formula": "Tl2Au4Te3", "space_group": "Pmmn", "share_of_atoms": 0.333, "formation_energy_eV_per_atom": -0.164, "structure_is_by_analogy": true}, {"formula": "Tl5Te3", "space_group": "I4/mcm", "share_of_atoms": 0.148, "formation_energy_eV_per_atom": -0.338, "structure_is_from": "the Materials Project"}, {"formula": "Au", "share_of_atoms": 0.018}], "energy_above_that_mixture_meV_per_atom": 9}, "notes_on_the_results": {"notes": ["Through its 8 Te, Tl shares faces with 2 Tl, edges with 4 Tl, 3 Au and 6 Pu, and corners with 4 Au and 4 Pu. Through its 4 Te, Au shares edges with 3 Tl and 4 Pu, and corners with 4 Tl and 2 Au (Au–Te–Au 101°). Through its 6 Te, Pu shares edges with 6 Tl, 4 Au and 2 Pu, and corners with 4 Tl and 2 Pu (Pu–Te–Pu 129°).", "Its gap is called direct or indirect in the zone of the magnetic cell, which is twice as large as the crystal's primitive cell and folds its bands. The calculation leaves out spin–orbit coupling, which may narrow or close its gap. In our tests on 202 insulators with thallium, it took 0.15 eV off the gap in the median, and up to 1.0.", "Its bands and formation energy have no values with spin–orbit coupling, since the further runs for that didn't find the crystal's gap again, even without the coupling. In r²SCAN+rVV10 their gaps are 0.13 eV with it and none without it, on their own k-mesh."]}, "run_times": {"relaxation_and_ground_state": ["The learned potential PET-OMat, first guess at the structure, which DFT may not use (12 atoms): 11 s on 4 vCPUs (AMD EPYC).", "r²SCAN+rVV10 single point (12 atoms, 24 k-points, spin-polarised): 2.5 min on 4 vCPUs (Intel Xeon).", "r²SCAN+rVV10 single point, 12 runs (spin-polarised, light settings): from 43 s (24 atoms, 72 k-points) to 21 min (24 atoms, 90 k-points) on 16 vCPUs, summing to 63 min.", "r²SCAN+rVV10 single point (24 atoms, 160 k-points, spin-polarised): 24 min on 32 vCPUs (Intel Xeon).", "r²SCAN+rVV10 relaxation, 7 runs (spin-polarised): from 3.4 min (12 atoms, 120 k-points, 10 steps) to 34 min (24 atoms, 160 k-points, 5 steps) on 16 vCPUs, summing to 94 min.", "r²SCAN+rVV10 relaxation, 5 runs (24 atoms, spin-polarised): from 15 min (160 k-points, 2 steps) to 71 min (60 k-points, 8 steps) on 32 vCPUs (Intel Xeon), summing to 4.1 h.", "r²SCAN+rVV10 relaxation, with its SCF unconverged, 2 runs (24 atoms, spin-polarised): 10 min (60 k-points) and 21 min (160 k-points) on 16 vCPUs (Intel Xeon).", "r²SCAN+rVV10 single point with band energies, with its SCF unconverged, 2 runs (24 atoms, 160 k-points, spin-polarised): 4.5 min (bands at 46 k-points) and 16 min (bands at 65 k-points) on 16 vCPUs.", "r²SCAN+rVV10 single point with band energies, 3 runs (24 atoms, spin-polarised): from 2.5 min (20 k-points, bands at 12 k-points) to 13 min (160 k-points, bands at 65 k-points) on 16 vCPUs, summing to 19 min.", "r²SCAN+rVV10+SOC single point with band energies (24 atoms, 20 k-points, bands at 12 k-points): 9.0 min on 16 vCPUs (AMD EPYC).", "Together these used 207 vCPU-hours."]}}